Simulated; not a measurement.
{"formula": "Ca3Ir4Si4", "space_group": "I-43m", "property": "orbital make-up of the electronic states", "method": {"name": "r²SCAN, with Löwdin's projections of the states", "program": "our DFT code", "known_error": "In our tests on 61 crystals, our DFT code and VASP agreed within 0.05 eV on a centre and 1 point on a share nine times in ten, but another choice of orbitals often changes a share by 10 to 60% of itself, and typically moves a centre by 0.1 eV, or by 0.3 for an early metal's d and 0.7 for a metal's p."}, "notes": ["Our DFT code projects the states on free atoms' orbitals, made orthogonal by Löwdin's method, and our own script averages over energy, so counts and shares are approximate.", "A shell's centre is the mean energy of the middle 80% of its filled states, over all its element's atoms, and its marks are the means around their 10% and 90% points. Its count includes its share of the bonds, so a formally empty shell has one too.", "Energies are from the Fermi level, and states are counted down to −12 eV, or −17 for Si 3p. A shell may have gaps between its marks, so its centre is a mean and needn't be a level. Weight in a distant band can pull a mark far out, and the centre too.", "Densities of states are of both spins, and are converged to about 5%, except beside narrow peaks and in dips. Those at the Fermi level are averaged over about 0.1 eV, so beside a steep edge they take in its tail.", "The rest of the states lies in shells that aren't named, such as most elements' outer s, or in no orbital, as between the atoms. Most metals' empty p shells aren't projected on, so their neighbours' counts and shares take in part of that weight.", "The empty d shell of Ca is projected on for the shares, and not for the counts.", "The d shell of Ca is wide enough to take in part of the neighbours' states, so its weight at the Fermi level can be too high.", "These states are calculated without spin–orbit coupling, which would split Ir 5d."], "structure": {"cell": {"a": 7.421}, "sites": [["Ca", "6b", 0, 0.5, 0.5], ["Ir", "8c", 0.139, 0.139, 0.139], ["Si", "8c", 0.3167, 0.3167, 0.3167]], "relaxed_in": "r²SCAN", "starting_structure": "a measured one from the Crystallography Open Database"}, "values": {"filled_shells": {"Ir 5d": {"electrons_per_atom": 8.3, "centre_eV": -3.31, "lower_mark_eV": -5.8, "upper_mark_eV": -1.3}, "Si 3p": {"electrons_per_atom": 3.1, "centre_eV": -3.68, "lower_mark_eV": -5.9, "upper_mark_eV": -0.9}}, "states_at_the_fermi_level_per_eV_per_atom": 0.46, "mean_states_per_eV_per_atom_in_ranges_from_the_fermi_level": {"−1.5 to 0 eV": 0.47, "−0.3 to 0 eV": 0.5, "0 to 0.3 eV": 0.3, "0 to 1.5 eV": 0.27}, "shares_at_the_fermi_level_percent": {"Ir 5d": 34, "Si 3p": 26, "Ca 3d": 19, "the rest": 21}, "states_at_the_fermi_level_per_eV_per_atom_of_its_element": {"Ca 3d": 0.32, "Ir 5d": 0.43, "Si 3p": 0.32}}, "ground_state": {"method": "r²SCAN", "program": "our DFT code", "energy_above_hull_meV_per_atom": 0, "magnetic_order": "none"}, "notes_on_the_results": {"notes": ["Within 1.5 eV of the Fermi level the density of states, per eV and atom and averaged over about 0.1 eV, is highest (0.88) at +1.40 eV. Unaveraged, it is under 0.002, as in a gap or a very light band, from about +0.95 to +1.20 eV."]}, "run_times": {"this_property": ["Our DFT code, r²SCAN single point with density of states, 2 runs (11 atoms, 7×7×7 k-mesh, 13×13×13 k-mesh for the density of states): 19 to 20 s each on 16 vCPUs (Intel Xeon).", "Of these, the runs added for the analysis of the shells used 5.3 vCPU-minutes.", "Of these, the runs added for the analysis of the Fermi level used 5.1 vCPU-minutes."]}}